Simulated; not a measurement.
{"formula": "TiWB4", "space_group": "Immm", "property": "optical response and colour of a metal", "method": {"name": "r²SCAN", "program": "dft", "known_error": "In our tests on 21 metals, its reflectance near 633 nm missed the measured one by 4 percentage points in the median, but by 19 to 28 in copper, TiN and AuAl₂, and in an earlier test by 38 in VN."}, "notes": ["The spectrum is that of independent particles, without local fields or spin–orbit coupling. The free electrons' damping isn't calculated, but taken as 0.1 eV. The transitions between bands are smeared by 0.1 eV, and their lifetimes, which would smooth peaks and dips, are left out.", "A reflectance is a flat surface's at normal incidence, and the colour is that of its mirror reflection in daylight. They and ε are means over polarisations. The film is free-standing and has that mean ε, and the sunlight is AM1.5G. The sphere is far smaller than the wavelength, and a value for a range is a mean over photon energy.", "The lowest plasmon is taken as the first energy at which ε₁ rises through zero with an ε₂ under 2, or under 5 if that zero is sharp."], "structure": {"cell": {"a": 3.044, "b": 5.264, "c": 6.407}, "sites": [["Ti", "2a", 0, 0, 0], ["W", "2c", 0.5, 0.5, 0], ["B", "8l", 0, 0.3341, 0.2531]], "relaxed_in": "r²SCAN", "starting_structure": "a calculated one from the Alexandria database"}, "values": {"unscreened_plasma_energy_of_free_electrons_eV": 6.96, "least_unscreened_plasma_energy_over_polarisations_eV": 6.34, "polarisation_of_plasmon_and_onset": "along c", "lowest_plasmon_eV": null, "interband_onset_eV": null, "reflectance_percent": {"450 nm": 61, "550 nm": 69, "633 nm": 71, "650 nm": 70}, "permittivity_at_633_nm": {"ε1": -15, "ε2": 21}, "interband_ε2": {"0.5 eV": 66, "0.75 eV": 84, "1 eV": 54, "1.25 eV": 35, "1.5 eV": 26, "2 eV": 20, "3 eV": 7.8, "5 eV": 8.9}, "plasmonic_quality_−ε1/ε2_at_633_nm": 0.72, "colour_CIELAB": {"L*": 86, "a*": -1, "b*": 7, "C*": 7}, "sunlight_absorbed_by_an_opaque_piece_percent": 28, "daylight_through_a_10_nm_film_percent": 23, "width_of_hyperbolic_range_eV": 0.0, "absorption_of_a_small_sphere_in_water_um2_per_um3": {"400 to 700 nm": 20, "700 to 1350 nm": 3.0}, "mean_interband_ε2_from_800_to_2500_nm": 53}, "ground_state": {"method": "r²SCAN", "program": "dft", "energy_above_hull_meV_per_atom": 87, "magnetic_order": "none"}, "notes_on_the_results": {"notes": ["The free electrons' plasma energy is 6.96 eV (6.3 along a, 7.2 along b and 7.3 along c). The plasmon is given for light polarised along c, where the crystal conducts best. That polarisation's ε₁ first rises through zero at 4.03 eV, but with an ε₂ of 7.9 that is too damped to count as a plasmon. That polarisation has no plasmon up to 24 eV.", "Up to 8 eV, the mean ε₂ of the transitions between bands has local peaks of 84 at 0.8 eV and 10 at 7.0 eV. For light polarised along c, the ε₂ of the transitions between bands is already over 1 at 0.3 eV, the lowest energy that is looked at, so no onset is given.", "At 633 nm, depending on the polarisation, it reflects 70% along a, 68% along b and 74% along c, a contrast of 6 points.", "The absorption of a small sphere of it in water has no strong, clear peak between 0.5 and 5 eV, but rises to 40 μm² per μm³ by 5 eV. The sphere's plasmon needs ε₁ near −3.5 and a small ε₂.", "From 5.36 eV to 6.28 eV, ε₁ is negative for one polarisation and positive for another, and that is the widest of several such stretches. But to count as hyperbolic it has to be larger in size than ε₂ in both, and no such range is 0.05 eV wide. Within that stretch it comes nearest at 5.92 eV, where ε is 3.5 + 7.3i along a, 4.0 + 8.2i along b and −1.1 + 8.7i along c."]}, "run_times": {"this_property": ["r²SCAN single point with independent-particle optics (6 atoms, 1,152 k-points, 51 bands, k·p interpolation between the k-points): 44 s on 4 vCPUs (AMD EPYC)."]}}